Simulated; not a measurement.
{"formula": "BaSb2Se4", "space_group": "P2_1/c", "property": "point defect", "of": {"defect": "interstitial Se"}, "method": {"name": "HSE06 supercell at one k-point, with the atoms held where r²SCAN+rVV10 left them after a search in PBEsol, and corrected for its size", "program": "VASP 6.6.1, with our DFT code for the band gap and the permittivities, and pydefect 0.10.1 for the correction"}, "notes": ["Charges from 0 to −2 were calculated, in a supercell of 112 atoms whose images lie 12.5 Å apart. There, at one mean-value k-point, away from Γ, VASP relaxed nine defect structures with PBEsol, and then, with r²SCAN+rVV10, the best at each charge that the defect held. A relaxation stops, often at its first step in the second functional, once it is predicted to gain under 4 meV more in the first or 8 meV in the second, and that gain is counted. One that runs out of steps may have up to 50 meV left. The size correction (after Kumagai and Oba) uses a static permittivity of 17 to 50 by axis.", "Only its likeliest places were calculated, so a lower one may have been missed. Only the nearest neighbours are listed, so longer bonds may be left out.", "The remaining notes are on the crystal's structure and ground state.", "The gap in r²SCAN+rVV10 is typically 20 to 30% too narrow, by our tests."], "caution": "Some of these results are doubtful; see the notes after them.", "structure": {"cell": {"a": 8.572, "b": 20.863, "c": 12.495, "beta": 132.21}, "sites": [["Ba", "4e", 0.1572, 0.1913, 0.1053], ["Ba", "4e", 0.3378, 0.7039, 0.8951], ["Sb", "4e", 0.0106, 0.5058, 0.3551], ["Sb", "4e", 0.1611, 0.6224, 0.1422], ["Sb", "4e", 0.3773, 0.1108, 0.882], ["Sb", "4e", 0.3956, 0.0347, 0.5936], ["Se", "4e", 0.0168, 0.0362, 0.6654], ["Se", "4e", 0.1906, 0.6454, 0.3595], ["Se", "4e", 0.2017, 0.2172, 0.8564], ["Se", "4e", 0.2321, 0.1553, 0.5717], ["Se", "4e", 0.2343, 0.5879, 0.6787], ["Se", "4e", 0.3174, 0.7301, 0.1461], ["Se", "4e", 0.3643, 0.0584, 0.0695], ["Se", "4e", 0.3978, 0.0758, 0.3967]], "relaxed_in": "r²SCAN+rVV10", "starting_structure": "a measured one from the Crystallography Open Database"}, "values": {"host_band_gap_eV": 1.64, "stable_charges": [0, -2], "further_charges_may_be_stable": true, "transition_levels": [{"charges": "0/-2", "above_valence_band_eV": 1.14, "below_conduction_band_eV": 0.5}]}, "ground_state": {"method": "r²SCAN+rVV10", "program": "our DFT code", "energy_above_hull_meV_per_atom": 0, "magnetic_order": "none"}, "notes_on_the_results": {"notes": ["VASP then ran HSE06 on three of the defect's structures and on the perfect cell, with the atoms held. Those are the states that were stable in r²SCAN or might become so, and the hybrid hasn't tested any other charge. The valence-band top is the perfect cell's highest level, moved by r²SCAN's step from its k-point to the true top, and the gap of 1.6 eV is HSE06's by our DFT code. These values leave out spin–orbit coupling, which narrows the ground state's gap by 0.07 eV.", "As the Fermi level rises through the gap, the defect's charge goes from 0 to −2. (0/−2) lies 1.14 eV above the valence-band top and 0.50 eV below the conduction-band bottom. It takes more than one electron at once (negative U), and there the charge −1 lies 0.34 eV higher. No positive state was found to be stable in the gap.", "Counting from the valence-band top, the study from r²SCAN+rVV10's energies, in the same gap, has (0/−2) at 1.08 eV.", "At a charge of −2, it has 3 Sb at 2.54 to 2.99 Å and 1 Se at 2.93 Å, and one Se atom has moved 1.4 Å away from it. At a charge of 0, it has 1 Se at 2.35 Å and 1 Sb at 2.58 Å, and one Se atom has moved 1.0 Å away from it.", "No run was made at a positive charge, since the search stops where PBEsol shows no level of the defect's own for more holes, so such a state isn't ruled out. Not every starting structure settled in the search for a distortion that traps a hole at a charge of −2, so a lower state at a charge of −1 may have been missed."], "on_the_method": {"known_error": "This sort of defect wasn't checked systematically, but donors' levels deeper than 0.1 eV were 0.3 eV from measured ones on average, and anion vacancies' 0.5 eV."}}, "run_times": {"this_property": ["Our DFT code, r²SCAN single point, 2 runs (56 atoms): 21 s (8 k-points) and 43 s (24 k-points) on 16 vCPUs (AMD EPYC).", "Our DFT code, r²SCAN single point with band energies, 6 runs (56 atoms, 8 k-points): from 32 s (bands at 11 k-points) to 1.9 min (bands at 53 k-points) on 16 vCPUs (AMD EPYC), summing to 7.0 min.", "Our DFT code, r²SCAN single point with band energies (56 atoms, 16 k-points, bands at 4 k-points): 3.2 min on 4 vCPUs (Intel Xeon).", "Our DFT code, HSE06 single point with band energies (56 atoms, 4 k-points, bands at 3 k-points): 95 min on 32 vCPUs (Intel Xeon).", "Our DFT code, r²SCAN DFPT Γ-point phonons, permittivity and Born charges with their ground state (56 atoms, 12 k-points, further k-points of its own for the field's response): 17 min on 16 vCPUs (AMD EPYC).", "Our DFT code, r²SCAN DFPT Γ-point phonons with their ground state (56 atoms, 36 k-points): 32 s on one H100 GPU.", "pydefect, finite-size charge corrections, 10 runs: 2 to 4 s each on 4 vCPUs (AMD EPYC), summing to 32 s.", "Its runs, timed or not, include those on the perfect crystal, and the semilocal search for the defect's structures."]}}